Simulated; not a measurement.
{"series": "Y in the voids of amorphous conductors", "what_changes": "the host", "about": "These values are gathered from the members' own records, and the series may have further members that aren't given here. A pair of members is compared in the methods that have both. The methods disagree on it if two put it in opposite orders, each by more than any stated margin, and it's otherwise too close to tell if one is within that margin. Signs are counted likewise. A percentage is null where the mean size is within the margin. Agreement between methods doesn't show that they're right.", "quantities": [{"quantity": "the mean solution energy of an extra atom that was put into a void, against its element, in eV", "methods_and_checks": [{"for": ["amorphous Al₆₀Ti₄₀", "amorphous Co₅₀Ta₅₀", "amorphous Co₅₀Ti₅₀", "amorphous Co₅₀Zr₅₀", "amorphous Co₅₅W₄₅", "amorphous Cu₅₀Ta₅₀", "amorphous Cu₅₀Zr₅₀", "amorphous Ir₄₅Ta₅₅", "amorphous Ni₅₀Ta₅₀", "amorphous Ni₅₀Zr₅₀", "amorphous Ni₅₅W₄₅", "amorphous Ni₆₀Nb₄₀", "amorphous Ru₅₀Ta₅₀", "amorphous Ru₅₀Ti₅₀", "amorphous Ru₅₀Zr₅₀", "amorphous Ru₇₀Ta₃₀", "amorphous Ti₆₀Ni₄₀"], "about": "Plane-wave PAW DFT, on paths that a learned potential proposed, in cells of 100 to 120 atoms that learned potentials quenched. The other methods are single points on them, and PBEsol's and RPBE's are scaled to their own volumes. This missed its check. In 16 scored cases in glasses of metals alone, the main method's mean barrier was on average 48% from the measured activation energy of diffusion (Hahn et al., 1987; Dörner and Mehrer, 1991; Sharma et al., 1994; Faupel et al., 2003; Rigoni et al., 2024), and too low in all, where our mark was 20%. So these single hops' barriers and rates shouldn't be taken for those of long-range diffusion. Changes between guests in one glass were off by a mean of 0.18 eV, or 65% of their measured size, and 8 of the 8 over 0.3 eV had the right sign. Ag's mean barrier in CuZr was 32% over a doubtful measurement that we had set aside beforehand. No solution energy was checked. Sites differ, so in nitrides and carbides a case's mean solution energy has a standard error of about 0.24 eV (34% of its typical size), and its mean barrier one of 0.23 eV (18%). In other hosts those are 0.16 eV (26%) and 0.18 eV (16%)."}, {"for": ["amorphous Co₂₀Fe₆₀B₂₀", "amorphous Co₆₉W₁₄P₁₇", "amorphous Ni₈₀P₂₀", "amorphous Pd₈₀Si₂₀", "amorphous Ru₈₀P₂₀"], "about": "Plane-wave PAW DFT, on paths that a learned potential proposed, in cells of 100 to 120 atoms that learned potentials quenched. The other methods are single points on them, and PBEsol's and RPBE's are scaled to their own volumes. This missed its check. In 16 scored cases in Pd–Cu–Si and Fe–Ni–B glasses, the main method's mean barrier was on average 58% from the measured activation energy of diffusion (as tabulated by Faupel et al., Rev. Mod. Phys., 2003), and too low in all, where our mark was 25%. So these single hops' barriers and rates shouldn't be taken for those of long-range diffusion. Changes between guests in one glass were off by a mean of 0.84 eV, or 95% of their measured size, and 29 of the 45 over 0.3 eV had the right sign. No solution energy was checked. Sites differ, so in nitrides and carbides a case's mean solution energy has a standard error of about 0.24 eV (34% of its typical size), and its mean barrier one of 0.23 eV (18%). In other hosts those are 0.16 eV (26%) and 0.18 eV (16%)."}, {"for": ["amorphous Hf₄₁Si₁₁N₄₈", "amorphous MoN", "amorphous Mo₂C", "amorphous Mo₃₆Si₁₈N₄₆", "amorphous NbN", "amorphous Ru₃₇Ta₃₇N₂₆", "amorphous Ru₄₆W₂₈N₂₆", "amorphous TaB₂", "amorphous TaC", "amorphous TaN", "amorphous Ta₂N", "amorphous Ta₃₆Si₁₄N₅₀", "amorphous Ta₃₉Al₁₄N₄₇", "amorphous Ta₄N", "amorphous Ta₄N₅", "amorphous Ta₄₀W₃₅Si₂₅", "amorphous Ta₅₀C₂₅N₂₅", "amorphous Ta₅₀N₃₂O₁₈", "amorphous Ta₅₀Si₂₀N₃₀", "amorphous Ta₇₅Si₂₅", "amorphous TiB₂", "amorphous TiN", "amorphous TiSi", "amorphous Ti₃₅Al₁₅N₅₀", "amorphous Ti₃₅Si₂₂N₄₃", "amorphous Ti₃₇Al₂₇C₃₆", "amorphous Ti₃₈B₂₅N₃₇", "amorphous Ti₄₂C₁₇N₄₁", "amorphous Ti₄₂Si₈N₅₀", "amorphous Ti₄₇N₃₃O₂₀", "amorphous VN", "amorphous WN", "amorphous WSi₂", "amorphous W₂C", "amorphous W₂N", "amorphous W₃₆Si₁₄N₅₀", "amorphous W₃₉Si₂₃N₃₈", "amorphous W₄N", "amorphous W₅₀Si₂₀N₃₀", "amorphous W₆₄B₂₀N₁₆", "amorphous ZrB₂", "amorphous Zr₄₁Si₁₁N₄₈"], "about": "Plane-wave PAW DFT, on paths that a learned potential proposed, in cells of 100 to 120 atoms that learned potentials quenched. The other methods are single points on them, and PBEsol's and RPBE's are scaled to their own volumes. This missed its check. It rests on three loose measurements of Cu's activation energy, with a mark of 25% on average. The last probably includes the energy of solution, and our mean top over the element is 58% under it. We found no value that we could use for amorphous Ta–N, Ta–Si–N, Ti–Si–N, W–N or a carbide. In 32 scored cases in metallic glasses the same barrier was on average 53% off, and too low in all. So these single hops' barriers and rates shouldn't be taken for those of long-range diffusion. No solution energy was checked. Sites differ, so in nitrides and carbides a case's mean solution energy has a standard error of about 0.24 eV (34% of its typical size), and its mean barrier one of 0.23 eV (18%). In other hosts those are 0.16 eV (26%) and 0.18 eV (16%)."}], "members": [{"member": "amorphous Al₆₀Ti₄₀"}, {"member": "amorphous Co₂₀Fe₆₀B₂₀"}, {"member": "amorphous Co₅₀Ta₅₀"}, {"member": "amorphous Co₅₀Ti₅₀"}, {"member": "amorphous Co₅₀Zr₅₀"}, {"member": "amorphous Co₅₅W₄₅"}, {"member": "amorphous Co₆₉W₁₄P₁₇"}, {"member": "amorphous Cu₅₀Ta₅₀", "note": "In 6 of 6 places it took a host atom's site. Its record has doubts on 2 of 6 places.", "r²SCAN": 0.89, "PBEsol": 0.81, "RPBE": 0.75}, {"member": "amorphous Cu₅₀Zr₅₀", "note": "In 4 of 6 places it took a host atom's site. Its record has doubts on 1 of 6 places.", "PBEsol": 0.85, "RPBE": 0.86}, {"member": "amorphous Hf₄₁Si₁₁N₄₈", "note": "Its record has doubts on 1 of 6 places.", "r²SCAN": -0.14, "PBEsol": -0.59, "RPBE": 0.05}, {"member": "amorphous Ir₄₅Ta₅₅", "note": "In 5 of 6 places it took a host atom's site. Its record has doubts on 1 of 6 places.", "r²SCAN": 1.1, "PBEsol": 0.81, "RPBE": 1.02}, {"member": "amorphous MoN", "note": "In 1 of 6 places it took a host atom's site. Its record has doubts on 2 of 6 places.", "r²SCAN": -2.6, "PBEsol": -2.76, "RPBE": -1.96}, {"member": "amorphous Mo₂C", "note": "In 3 of 6 places it took a host atom's site.", "r²SCAN": 0.83, "PBEsol": 0.85}, {"member": "amorphous Mo₃₆Si₁₈N₄₆"}, {"member": "amorphous NbN", "note": "In 1 of 6 places it took a host atom's site. Its record has doubts on 3 of 6 places.", "r²SCAN": -1.2, "PBEsol": -1.55}, {"member": "amorphous Ni₅₀Ta₅₀", "note": "In 2 of 6 places it took a host atom's site. Its record has doubts on 1 of 6 places.", "r²SCAN": 1.73, "PBEsol": 1.55, "RPBE": 1.49}, {"member": "amorphous Ni₅₀Zr₅₀", "note": "In 5 of 6 places it took a host atom's site.", "r²SCAN": 0.75, "PBEsol": 0.7, "RPBE": 0.72}, {"member": "amorphous Ni₅₅W₄₅", "note": "In 6 of 6 places it took a host atom's site. Its record has doubts on 1 of 6 places.", "r²SCAN": 0.8, "PBEsol": 0.7, "RPBE": 0.72}, {"member": "amorphous Ni₆₀Nb₄₀", "note": "In 5 of 6 places it took a host atom's site.", "r²SCAN": 1.26, "PBEsol": 1.14, "RPBE": 1.04}, {"member": "amorphous Ni₈₀P₂₀"}, {"member": "amorphous Pd₈₀Si₂₀", "note": "In 2 of 6 places it took a host atom's site.", "r²SCAN": -1.88, "PBEsol": -1.92, "RPBE": -1.8}, {"member": "amorphous Ru₃₇Ta₃₇N₂₆", "note": "In 1 of 6 places it took a host atom's site. Its record has doubts on 1 of 6 places.", "r²SCAN": -0.66, "RPBE": -0.49}, {"member": "amorphous Ru₄₆W₂₈N₂₆", "note": "In 1 of 6 places it took a host atom's site. Its record has doubts on 2 of 6 places.", "r²SCAN": -2.03, "PBEsol": -1.96, "RPBE": -1.58}, {"member": "amorphous Ru₅₀Ta₅₀", "note": "In 4 of 6 places it took a host atom's site.", "r²SCAN": 0.98, "PBEsol": 0.84}, {"member": "amorphous Ru₅₀Ti₅₀", "note": "4 of 6 places gave a value. In 3 of 6 places it took a host atom's site. Its record has doubts on 1 of 6 places.", "r²SCAN": 0.34, "PBEsol": 0.2, "RPBE": 0.24}, {"member": "amorphous Ru₅₀Zr₅₀", "note": "In 4 of 6 places it took a host atom's site.", "PBEsol": 0.63, "RPBE": 0.68}, {"member": "amorphous Ru₇₀Ta₃₀", "note": "In 4 of 6 places it took a host atom's site.", "PBEsol": 0.89, "RPBE": 0.85}, {"member": "amorphous Ru₈₀P₂₀", "note": "In 4 of 6 places it took a host atom's site. Its record has doubts on 1 of 6 places.", "r²SCAN": -0.41, "PBEsol": -0.43, "RPBE": -0.41}, {"member": "amorphous TaB₂", "note": "In 3 of 6 places it took a host atom's site.", "r²SCAN": 0.84, "PBEsol": 0.59, "RPBE": 0.82}, {"member": "amorphous TaC", "note": "Its record has doubts on 3 of 6 places.", "PBEsol": -1.55, "RPBE": -0.95}, {"member": "amorphous TaN", "note": "In 1 of 6 places it took a host atom's site. Its record has doubts on 1 of 6 places.", "PBEsol": -1.47, "RPBE": -0.68}, {"member": "amorphous Ta₂N", "note": "In 2 of 6 places it took a host atom's site. Its record has doubts on 2 of 6 places.", "r²SCAN": 0.17, "PBEsol": 0.0, "RPBE": 0.27}, {"member": "amorphous Ta₃₆Si₁₄N₅₀", "note": "Its record has doubts on 4 of 6 places.", "r²SCAN": -1.99, "PBEsol": -2.34, "RPBE": -1.63}, {"member": "amorphous Ta₃₉Al₁₄N₄₇", "note": "In 1 of 6 places it took a host atom's site. Its record has doubts on 1 of 6 places.", "r²SCAN": -0.47, "PBEsol": -0.64, "RPBE": -0.31}, {"member": "amorphous Ta₄N", "note": "In 4 of 6 places it took a host atom's site.", "PBEsol": 1.13}, {"member": "amorphous Ta₄N₅", "note": "In 1 of 6 places it took a host atom's site. Its record has doubts on 1 of 6 places.", "r²SCAN": -1.95, "PBEsol": -2.29}, {"member": "amorphous Ta₄₀W₃₅Si₂₅", "note": "In 3 of 6 places it took a host atom's site. Its record has doubts on 1 of 6 places.", "r²SCAN": 2.33, "PBEsol": 2.1}, {"member": "amorphous Ta₅₀C₂₅N₂₅", "note": "In 2 of 6 places it took a host atom's site. Its record has doubts on 1 of 6 places.", "r²SCAN": -0.4, "PBEsol": -0.81, "RPBE": -0.28}, {"member": "amorphous Ta₅₀N₃₂O₁₈", "note": "Its record has doubts on 1 of 6 places.", "r²SCAN": -2.45, "PBEsol": -2.52, "RPBE": -1.71}, {"member": "amorphous Ta₅₀Si₂₀N₃₀", "note": "In 1 of 6 places it took a host atom's site. Its record has doubts on 3 of 6 places.", "r²SCAN": -0.49, "PBEsol": -0.7, "RPBE": -0.41}, {"member": "amorphous Ta₇₅Si₂₅", "note": "In 2 of 6 places it took a host atom's site.", "r²SCAN": 3.08, "PBEsol": 2.79, "RPBE": 2.82}, {"member": "amorphous TiB₂", "note": "In 2 of 6 places it took a host atom's site. Its record has doubts on 1 of 6 places.", "PBEsol": -1.65, "RPBE": -1.18}, {"member": "amorphous TiN", "note": "3 of 4 places gave a value. Its record has doubts on 1 of 4 places.", "r²SCAN": -0.29, "PBEsol": -0.8, "RPBE": -0.13}, {"member": "amorphous TiSi", "note": "In 4 of 6 places it took a host atom's site.", "r²SCAN": 0.03, "PBEsol": 0.09, "RPBE": 0.06}, {"member": "amorphous Ti₃₅Al₁₅N₅₀", "note": "In 1 of 6 places it took a host atom's site. Its record has doubts on 2 of 6 places.", "r²SCAN": -1.2, "PBEsol": -1.68, "RPBE": -0.93}, {"member": "amorphous Ti₃₅Si₂₂N₄₃"}, {"member": "amorphous Ti₃₇Al₂₇C₃₆", "note": "In 3 of 6 places it took a host atom's site. Its record has doubts on 2 of 6 places.", "PBEsol": -0.36, "RPBE": -0.05}, {"member": "amorphous Ti₃₈B₂₅N₃₇", "note": "In 2 of 6 places it took a host atom's site. Its record has doubts on 1 of 6 places.", "r²SCAN": -1.13, "PBEsol": -1.48, "RPBE": -0.9}, {"member": "amorphous Ti₄₂C₁₇N₄₁", "note": "In 2 of 6 places it took a host atom's site. Its record has doubts on 2 of 6 places.", "r²SCAN": -2.91, "PBEsol": -3.45, "RPBE": -2.46}, {"member": "amorphous Ti₄₂Si₈N₅₀", "note": "In 1 of 6 places it took a host atom's site. Its record has doubts on 1 of 6 places.", "r²SCAN": -1.6, "PBEsol": -1.97, "RPBE": -1.23}, {"member": "amorphous Ti₄₇N₃₃O₂₀", "note": "In 1 of 6 places it took a host atom's site. Its record has doubts on 1 of 6 places.", "r²SCAN": -1.3, "PBEsol": -1.69, "RPBE": -0.87}, {"member": "amorphous Ti₆₀Ni₄₀"}, {"member": "amorphous VN"}, {"member": "amorphous WN", "note": "Its record has doubts on 3 of 6 places.", "r²SCAN": -2.83, "PBEsol": -3.12, "RPBE": -2.27}, {"member": "amorphous WSi₂", "note": "In 1 of 6 places it took a host atom's site. Its record has doubts on 2 of 6 places.", "r²SCAN": -1.15, "PBEsol": -1.34, "RPBE": -1.06}, {"member": "amorphous W₂C", "note": "In 4 of 6 places it took a host atom's site. Its record has doubts on 2 of 6 places.", "r²SCAN": 0.26, "PBEsol": 0.16, "RPBE": 0.35}, {"member": "amorphous W₂N", "note": "In 1 of 6 places it took a host atom's site. Its record has doubts on 4 of 6 places.", "r²SCAN": -1.5, "PBEsol": -1.63, "RPBE": -1.12}, {"member": "amorphous W₃₆Si₁₄N₅₀", "note": "Its record has doubts on 2 of 6 places.", "r²SCAN": -2.99, "PBEsol": -3.02, "RPBE": -2.29}, {"member": "amorphous W₃₉Si₂₃N₃₈", "note": "In 1 of 6 places it took a host atom's site. Its record has doubts on 2 of 6 places.", "r²SCAN": -2.4, "PBEsol": -2.52, "RPBE": -2.07}, {"member": "amorphous W₄N", "note": "In 4 of 6 places it took a host atom's site.", "r²SCAN": 0.62, "PBEsol": 0.51, "RPBE": 0.67}, {"member": "amorphous W₅₀Si₂₀N₃₀", "note": "In 1 of 6 places it took a host atom's site. Its record has doubts on 2 of 6 places.", "r²SCAN": -1.28, "PBEsol": -1.49, "RPBE": -1.05}, {"member": "amorphous W₆₄B₂₀N₁₆", "note": "In 4 of 6 places it took a host atom's site. Its record has doubts on 2 of 6 places.", "r²SCAN": -0.63, "PBEsol": -0.58, "RPBE": -0.44}, {"member": "amorphous ZrB₂", "note": "In 2 of 6 places it took a host atom's site. Its record has doubts on 1 of 6 places.", "PBEsol": 1.28, "RPBE": 1.45}, {"member": "amorphous Zr₄₁Si₁₁N₄₈", "note": "Its record has doubts on 1 of 6 places.", "PBEsol": -1.48, "RPBE": -0.79}]}, {"quantity": "the mean barrier of the lowest single hop that was found from where it came to rest, in eV", "methods_and_checks": [{"for": ["amorphous Al₆₀Ti₄₀", "amorphous Co₅₀Ta₅₀", "amorphous Co₅₀Ti₅₀", "amorphous Co₅₀Zr₅₀", "amorphous Co₅₅W₄₅", "amorphous Cu₅₀Ta₅₀", "amorphous Cu₅₀Zr₅₀", "amorphous Ir₄₅Ta₅₅", "amorphous Ni₅₀Ta₅₀", "amorphous Ni₅₀Zr₅₀", "amorphous Ni₅₅W₄₅", "amorphous Ni₆₀Nb₄₀", "amorphous Ru₅₀Ta₅₀", "amorphous Ru₅₀Ti₅₀", "amorphous Ru₅₀Zr₅₀", "amorphous Ru₇₀Ta₃₀", "amorphous Ti₆₀Ni₄₀"], "about": "Plane-wave PAW DFT, on paths that a learned potential proposed, in cells of 100 to 120 atoms that learned potentials quenched. The other methods are single points on them, and PBEsol's and RPBE's are scaled to their own volumes. This missed its check. In 16 scored cases in glasses of metals alone, the main method's mean barrier was on average 48% from the measured activation energy of diffusion (Hahn et al., 1987; Dörner and Mehrer, 1991; Sharma et al., 1994; Faupel et al., 2003; Rigoni et al., 2024), and too low in all, where our mark was 20%. So these single hops' barriers and rates shouldn't be taken for those of long-range diffusion. Changes between guests in one glass were off by a mean of 0.18 eV, or 65% of their measured size, and 8 of the 8 over 0.3 eV had the right sign. Ag's mean barrier in CuZr was 32% over a doubtful measurement that we had set aside beforehand. No solution energy was checked. Sites differ, so in nitrides and carbides a case's mean solution energy has a standard error of about 0.24 eV (34% of its typical size), and its mean barrier one of 0.23 eV (18%). In other hosts those are 0.16 eV (26%) and 0.18 eV (16%)."}, {"for": ["amorphous Co₂₀Fe₆₀B₂₀", "amorphous Co₆₉W₁₄P₁₇", "amorphous Ni₈₀P₂₀", "amorphous Pd₈₀Si₂₀", "amorphous Ru₈₀P₂₀"], "about": "Plane-wave PAW DFT, on paths that a learned potential proposed, in cells of 100 to 120 atoms that learned potentials quenched. The other methods are single points on them, and PBEsol's and RPBE's are scaled to their own volumes. This missed its check. In 16 scored cases in Pd–Cu–Si and Fe–Ni–B glasses, the main method's mean barrier was on average 58% from the measured activation energy of diffusion (as tabulated by Faupel et al., Rev. Mod. Phys., 2003), and too low in all, where our mark was 25%. So these single hops' barriers and rates shouldn't be taken for those of long-range diffusion. Changes between guests in one glass were off by a mean of 0.84 eV, or 95% of their measured size, and 29 of the 45 over 0.3 eV had the right sign. No solution energy was checked. Sites differ, so in nitrides and carbides a case's mean solution energy has a standard error of about 0.24 eV (34% of its typical size), and its mean barrier one of 0.23 eV (18%). In other hosts those are 0.16 eV (26%) and 0.18 eV (16%)."}, {"for": ["amorphous Hf₄₁Si₁₁N₄₈", "amorphous MoN", "amorphous Mo₂C", "amorphous Mo₃₆Si₁₈N₄₆", "amorphous NbN", "amorphous Ru₃₇Ta₃₇N₂₆", "amorphous Ru₄₆W₂₈N₂₆", "amorphous TaB₂", "amorphous TaC", "amorphous TaN", "amorphous Ta₂N", "amorphous Ta₃₆Si₁₄N₅₀", "amorphous Ta₃₉Al₁₄N₄₇", "amorphous Ta₄N", "amorphous Ta₄N₅", "amorphous Ta₄₀W₃₅Si₂₅", "amorphous Ta₅₀C₂₅N₂₅", "amorphous Ta₅₀N₃₂O₁₈", "amorphous Ta₅₀Si₂₀N₃₀", "amorphous Ta₇₅Si₂₅", "amorphous TiB₂", "amorphous TiN", "amorphous TiSi", "amorphous Ti₃₅Al₁₅N₅₀", "amorphous Ti₃₅Si₂₂N₄₃", "amorphous Ti₃₇Al₂₇C₃₆", "amorphous Ti₃₈B₂₅N₃₇", "amorphous Ti₄₂C₁₇N₄₁", "amorphous Ti₄₂Si₈N₅₀", "amorphous Ti₄₇N₃₃O₂₀", "amorphous VN", "amorphous WN", "amorphous WSi₂", "amorphous W₂C", "amorphous W₂N", "amorphous W₃₆Si₁₄N₅₀", "amorphous W₃₉Si₂₃N₃₈", "amorphous W₄N", "amorphous W₅₀Si₂₀N₃₀", "amorphous W₆₄B₂₀N₁₆", "amorphous ZrB₂", "amorphous Zr₄₁Si₁₁N₄₈"], "about": "Plane-wave PAW DFT, on paths that a learned potential proposed, in cells of 100 to 120 atoms that learned potentials quenched. The other methods are single points on them, and PBEsol's and RPBE's are scaled to their own volumes. This missed its check. It rests on three loose measurements of Cu's activation energy, with a mark of 25% on average. The last probably includes the energy of solution, and our mean top over the element is 58% under it. We found no value that we could use for amorphous Ta–N, Ta–Si–N, Ti–Si–N, W–N or a carbide. In 32 scored cases in metallic glasses the same barrier was on average 53% off, and too low in all. So these single hops' barriers and rates shouldn't be taken for those of long-range diffusion. No solution energy was checked. Sites differ, so in nitrides and carbides a case's mean solution energy has a standard error of about 0.24 eV (34% of its typical size), and its mean barrier one of 0.23 eV (18%). In other hosts those are 0.16 eV (26%) and 0.18 eV (16%)."}], "members": [{"member": "amorphous Al₆₀Ti₄₀"}, {"member": "amorphous Co₂₀Fe₆₀B₂₀"}, {"member": "amorphous Co₅₀Ta₅₀"}, {"member": "amorphous Co₅₀Ti₅₀"}, {"member": "amorphous Co₅₀Zr₅₀"}, {"member": "amorphous Co₅₅W₄₅"}, {"member": "amorphous Co₆₉W₁₄P₁₇"}, {"member": "amorphous Cu₅₀Ta₅₀", "note": "In 6 of 6 places it took a host atom's site. Its record has doubts on 2 of 6 places.", "r²SCAN": 1.8, "PBEsol": 1.77, "RPBE": 1.65}, {"member": "amorphous Cu₅₀Zr₅₀", "note": "In 4 of 6 places it took a host atom's site. Its record has doubts on 1 of 6 places.", "RPBE": 1.4}, {"member": "amorphous Hf₄₁Si₁₁N₄₈", "note": "Its record has doubts on 1 of 6 places.", "r²SCAN": 1.46, "PBEsol": 1.28, "RPBE": 1.3}, {"member": "amorphous Ir₄₅Ta₅₅", "note": "In 5 of 6 places it took a host atom's site. Its record has doubts on 1 of 6 places.", "r²SCAN": 2.63, "PBEsol": 2.61, "RPBE": 2.48}, {"member": "amorphous MoN", "note": "In 1 of 6 places it took a host atom's site. Its record has doubts on 2 of 6 places.", "r²SCAN": 1.9, "PBEsol": 1.92, "RPBE": 1.69}, {"member": "amorphous Mo₂C", "note": "In 3 of 6 places it took a host atom's site.", "r²SCAN": 4.49, "PBEsol": 4.55, "RPBE": 4.29}, {"member": "amorphous Mo₃₆Si₁₈N₄₆"}, {"member": "amorphous NbN", "note": "In 1 of 6 places it took a host atom's site. Its record has doubts on 3 of 6 places.", "r²SCAN": 2.78, "PBEsol": 2.83, "RPBE": 2.49}, {"member": "amorphous Ni₅₀Ta₅₀", "note": "In 2 of 6 places it took a host atom's site. Its record has doubts on 1 of 6 places.", "PBEsol": 1.89, "RPBE": 1.79}, {"member": "amorphous Ni₅₀Zr₅₀", "note": "In 5 of 6 places it took a host atom's site.", "r²SCAN": 1.39, "PBEsol": 1.39}, {"member": "amorphous Ni₅₅W₄₅", "note": "In 6 of 6 places it took a host atom's site. Its record has doubts on 1 of 6 places.", "r²SCAN": 2.31, "PBEsol": 2.36, "RPBE": 2.15}, {"member": "amorphous Ni₆₀Nb₄₀", "note": "In 5 of 6 places it took a host atom's site.", "r²SCAN": 1.78, "PBEsol": 1.9, "RPBE": 1.76}, {"member": "amorphous Ni₈₀P₂₀"}, {"member": "amorphous Pd₈₀Si₂₀", "note": "In 2 of 6 places it took a host atom's site.", "r²SCAN": 0.93, "PBEsol": 1.03, "RPBE": 0.82}, {"member": "amorphous Ru₃₇Ta₃₇N₂₆", "note": "In 1 of 6 places it took a host atom's site. Its record has doubts on 1 of 6 places.", "r²SCAN": 2.73, "PBEsol": 2.72, "RPBE": 2.4}, {"member": "amorphous Ru₄₆W₂₈N₂₆", "note": "In 1 of 6 places it took a host atom's site. Its record has doubts on 2 of 6 places.", "r²SCAN": 1.62, "PBEsol": 1.65, "RPBE": 1.45}, {"member": "amorphous Ru₅₀Ta₅₀", "note": "In 4 of 6 places it took a host atom's site.", "r²SCAN": 2.01, "PBEsol": 2.01, "RPBE": 1.82}, {"member": "amorphous Ru₅₀Ti₅₀", "note": "4 of 6 places gave a value. In 3 of 6 places it took a host atom's site. Its record has doubts on 1 of 6 places.", "r²SCAN": 1.66, "PBEsol": 1.67, "RPBE": 1.62}, {"member": "amorphous Ru₅₀Zr₅₀", "note": "In 4 of 6 places it took a host atom's site.", "r²SCAN": 1.51, "PBEsol": 1.61, "RPBE": 1.48}, {"member": "amorphous Ru₇₀Ta₃₀", "note": "In 4 of 6 places it took a host atom's site.", "r²SCAN": 1.79, "PBEsol": 1.81, "RPBE": 1.66}, {"member": "amorphous Ru₈₀P₂₀", "note": "In 4 of 6 places it took a host atom's site. Its record has doubts on 1 of 6 places.", "r²SCAN": 1.99, "PBEsol": 2.0, "RPBE": 1.85}, {"member": "amorphous TaB₂", "note": "4 of 6 places gave a value. In 3 of 6 places it took a host atom's site.", "r²SCAN": 3.64, "PBEsol": 3.72, "RPBE": 3.43}, {"member": "amorphous TaC", "note": "Its record has doubts on 3 of 6 places.", "r²SCAN": 2.61, "PBEsol": 2.67, "RPBE": 2.42}, {"member": "amorphous TaN", "note": "In 1 of 6 places it took a host atom's site. Its record has doubts on 1 of 6 places.", "r²SCAN": 2.76, "PBEsol": 2.73, "RPBE": 2.44}, {"member": "amorphous Ta₂N", "note": "In 2 of 6 places it took a host atom's site. Its record has doubts on 2 of 6 places.", "r²SCAN": 2.61, "PBEsol": 2.59, "RPBE": 2.39}, {"member": "amorphous Ta₃₆Si₁₄N₅₀", "note": "Its record has doubts on 4 of 6 places.", "r²SCAN": 2.66, "PBEsol": 2.58, "RPBE": 2.38}, {"member": "amorphous Ta₃₉Al₁₄N₄₇", "note": "In 1 of 6 places it took a host atom's site. Its record has doubts on 1 of 6 places.", "r²SCAN": 1.98, "PBEsol": 1.93, "RPBE": 1.74}, {"member": "amorphous Ta₄N", "note": "In 4 of 6 places it took a host atom's site.", "r²SCAN": 2.78, "PBEsol": 2.68, "RPBE": 2.62}, {"member": "amorphous Ta₄N₅", "note": "In 1 of 6 places it took a host atom's site. Its record has doubts on 1 of 6 places.", "r²SCAN": 2.23, "PBEsol": 2.16, "RPBE": 1.95}, {"member": "amorphous Ta₄₀W₃₅Si₂₅", "note": "5 of 6 places gave a value. In 3 of 6 places it took a host atom's site. Its record has doubts on 1 of 6 places.", "r²SCAN": 2.48, "PBEsol": 2.45, "RPBE": 2.35}, {"member": "amorphous Ta₅₀C₂₅N₂₅", "note": "5 of 6 places gave a value. In 2 of 6 places it took a host atom's site. Its record has doubts on 1 of 6 places.", "r²SCAN": 2.6, "PBEsol": 2.5, "RPBE": 2.37}, {"member": "amorphous Ta₅₀N₃₂O₁₈", "note": "Its record has doubts on 1 of 6 places.", "r²SCAN": 1.82, "PBEsol": 1.66}, {"member": "amorphous Ta₅₀Si₂₀N₃₀", "note": "In 1 of 6 places it took a host atom's site. Its record has doubts on 3 of 6 places.", "PBEsol": 2.35, "RPBE": 2.08}, {"member": "amorphous Ta₇₅Si₂₅", "note": "In 2 of 6 places it took a host atom's site.", "r²SCAN": 2.14, "PBEsol": 2.01, "RPBE": 2.01}, {"member": "amorphous TiB₂", "note": "5 of 6 places gave a value. In 2 of 6 places it took a host atom's site. Its record has doubts on 1 of 6 places.", "r²SCAN": 4.15, "PBEsol": 4.28, "RPBE": 3.98}, {"member": "amorphous TiN", "note": "3 of 4 places gave a value. Its record has doubts on 1 of 4 places.", "r²SCAN": 2.15, "PBEsol": 2.2, "RPBE": 1.95}, {"member": "amorphous TiSi", "note": "In 4 of 6 places it took a host atom's site.", "r²SCAN": 2.31, "PBEsol": 2.45}, {"member": "amorphous Ti₃₅Al₁₅N₅₀", "note": "In 1 of 6 places it took a host atom's site. Its record has doubts on 2 of 6 places.", "r²SCAN": 1.94, "PBEsol": 1.92, "RPBE": 1.74}, {"member": "amorphous Ti₃₅Si₂₂N₄₃"}, {"member": "amorphous Ti₃₇Al₂₇C₃₆", "note": "In 3 of 6 places it took a host atom's site. Its record has doubts on 2 of 6 places.", "r²SCAN": 1.81, "PBEsol": 1.79, "RPBE": 1.7}, {"member": "amorphous Ti₃₈B₂₅N₃₇", "note": "In 2 of 6 places it took a host atom's site. Its record has doubts on 1 of 6 places.", "r²SCAN": 2.91, "PBEsol": 2.81, "RPBE": 2.71}, {"member": "amorphous Ti₄₂C₁₇N₄₁", "note": "In 2 of 6 places it took a host atom's site. Its record has doubts on 2 of 6 places.", "r²SCAN": 1.97, "PBEsol": 1.96, "RPBE": 1.65}, {"member": "amorphous Ti₄₂Si₈N₅₀", "note": "In 1 of 6 places it took a host atom's site. Its record has doubts on 1 of 6 places.", "r²SCAN": 2.2, "PBEsol": 2.01, "RPBE": 2.02}, {"member": "amorphous Ti₄₇N₃₃O₂₀", "note": "In 1 of 6 places it took a host atom's site. Its record has doubts on 1 of 6 places.", "r²SCAN": 1.93, "PBEsol": 1.83, "RPBE": 1.65}, {"member": "amorphous Ti₆₀Ni₄₀"}, {"member": "amorphous VN"}, {"member": "amorphous WN", "note": "Its record has doubts on 3 of 6 places.", "PBEsol": 1.96, "RPBE": 1.71}, {"member": "amorphous WSi₂", "note": "In 1 of 6 places it took a host atom's site. Its record has doubts on 2 of 6 places.", "r²SCAN": 1.75, "PBEsol": 1.7}, {"member": "amorphous W₂C", "note": "5 of 6 places gave a value. In 4 of 6 places it took a host atom's site. Its record has doubts on 2 of 6 places.", "r²SCAN": 3.14, "PBEsol": 3.32, "RPBE": 3.02}, {"member": "amorphous W₂N", "note": "In 1 of 6 places it took a host atom's site. Its record has doubts on 4 of 6 places.", "r²SCAN": 2.58, "PBEsol": 2.55, "RPBE": 2.22}, {"member": "amorphous W₃₆Si₁₄N₅₀", "note": "Its record has doubts on 2 of 6 places.", "r²SCAN": 1.83, "PBEsol": 1.77}, {"member": "amorphous W₃₉Si₂₃N₃₈", "note": "In 1 of 6 places it took a host atom's site. Its record has doubts on 2 of 6 places.", "r²SCAN": 2.69, "RPBE": 2.39}, {"member": "amorphous W₄N", "note": "5 of 6 places gave a value. In 4 of 6 places it took a host atom's site.", "r²SCAN": 2.59, "PBEsol": 2.7, "RPBE": 2.36}, {"member": "amorphous W₅₀Si₂₀N₃₀", "note": "5 of 6 places gave a value. In 1 of 6 places it took a host atom's site. Its record has doubts on 2 of 6 places.", "r²SCAN": 2.29, "PBEsol": 2.3, "RPBE": 2.1}, {"member": "amorphous W₆₄B₂₀N₁₆", "note": "In 4 of 6 places it took a host atom's site. Its record has doubts on 2 of 6 places.", "r²SCAN": 3.93, "PBEsol": 3.75, "RPBE": 3.65}, {"member": "amorphous ZrB₂", "note": "In 2 of 6 places it took a host atom's site. Its record has doubts on 1 of 6 places.", "r²SCAN": 2.51, "PBEsol": 2.64, "RPBE": 2.42}, {"member": "amorphous Zr₄₁Si₁₁N₄₈", "note": "Its record has doubts on 1 of 6 places.", "r²SCAN": 1.8, "PBEsol": 1.72, "RPBE": 1.63}]}, {"quantity": "the mean energy at that hop's top, against the guest's element, in eV", "methods_and_checks": [{"for": ["amorphous Al₆₀Ti₄₀", "amorphous Co₅₀Ta₅₀", "amorphous Co₅₀Ti₅₀", "amorphous Co₅₀Zr₅₀", "amorphous Co₅₅W₄₅", "amorphous Cu₅₀Ta₅₀", "amorphous Cu₅₀Zr₅₀", "amorphous Ir₄₅Ta₅₅", "amorphous Ni₅₀Ta₅₀", "amorphous Ni₅₀Zr₅₀", "amorphous Ni₅₅W₄₅", "amorphous Ni₆₀Nb₄₀", "amorphous Ru₅₀Ta₅₀", "amorphous Ru₅₀Ti₅₀", "amorphous Ru₅₀Zr₅₀", "amorphous Ru₇₀Ta₃₀", "amorphous Ti₆₀Ni₄₀"], "about": "Plane-wave PAW DFT, on paths that a learned potential proposed, in cells of 100 to 120 atoms that learned potentials quenched. The other methods are single points on them, and PBEsol's and RPBE's are scaled to their own volumes. This missed its check. In 16 scored cases in glasses of metals alone, the main method's mean barrier was on average 48% from the measured activation energy of diffusion (Hahn et al., 1987; Dörner and Mehrer, 1991; Sharma et al., 1994; Faupel et al., 2003; Rigoni et al., 2024), and too low in all, where our mark was 20%. So these single hops' barriers and rates shouldn't be taken for those of long-range diffusion. Changes between guests in one glass were off by a mean of 0.18 eV, or 65% of their measured size, and 8 of the 8 over 0.3 eV had the right sign. Ag's mean barrier in CuZr was 32% over a doubtful measurement that we had set aside beforehand. No solution energy was checked. Sites differ, so in nitrides and carbides a case's mean solution energy has a standard error of about 0.24 eV (34% of its typical size), and its mean barrier one of 0.23 eV (18%). In other hosts those are 0.16 eV (26%) and 0.18 eV (16%)."}, {"for": ["amorphous Co₂₀Fe₆₀B₂₀", "amorphous Co₆₉W₁₄P₁₇", "amorphous Ni₈₀P₂₀", "amorphous Pd₈₀Si₂₀", "amorphous Ru₈₀P₂₀"], "about": "Plane-wave PAW DFT, on paths that a learned potential proposed, in cells of 100 to 120 atoms that learned potentials quenched. The other methods are single points on them, and PBEsol's and RPBE's are scaled to their own volumes. This missed its check. In 16 scored cases in Pd–Cu–Si and Fe–Ni–B glasses, the main method's mean barrier was on average 58% from the measured activation energy of diffusion (as tabulated by Faupel et al., Rev. Mod. Phys., 2003), and too low in all, where our mark was 25%. So these single hops' barriers and rates shouldn't be taken for those of long-range diffusion. Changes between guests in one glass were off by a mean of 0.84 eV, or 95% of their measured size, and 29 of the 45 over 0.3 eV had the right sign. No solution energy was checked. Sites differ, so in nitrides and carbides a case's mean solution energy has a standard error of about 0.24 eV (34% of its typical size), and its mean barrier one of 0.23 eV (18%). In other hosts those are 0.16 eV (26%) and 0.18 eV (16%)."}, {"for": ["amorphous Hf₄₁Si₁₁N₄₈", "amorphous MoN", "amorphous Mo₂C", "amorphous Mo₃₆Si₁₈N₄₆", "amorphous NbN", "amorphous Ru₃₇Ta₃₇N₂₆", "amorphous Ru₄₆W₂₈N₂₆", "amorphous TaB₂", "amorphous TaC", "amorphous TaN", "amorphous Ta₂N", "amorphous Ta₃₆Si₁₄N₅₀", "amorphous Ta₃₉Al₁₄N₄₇", "amorphous Ta₄N", "amorphous Ta₄N₅", "amorphous Ta₄₀W₃₅Si₂₅", "amorphous Ta₅₀C₂₅N₂₅", "amorphous Ta₅₀N₃₂O₁₈", "amorphous Ta₅₀Si₂₀N₃₀", "amorphous Ta₇₅Si₂₅", "amorphous TiB₂", "amorphous TiN", "amorphous TiSi", "amorphous Ti₃₅Al₁₅N₅₀", "amorphous Ti₃₅Si₂₂N₄₃", "amorphous Ti₃₇Al₂₇C₃₆", "amorphous Ti₃₈B₂₅N₃₇", "amorphous Ti₄₂C₁₇N₄₁", "amorphous Ti₄₂Si₈N₅₀", "amorphous Ti₄₇N₃₃O₂₀", "amorphous VN", "amorphous WN", "amorphous WSi₂", "amorphous W₂C", "amorphous W₂N", "amorphous W₃₆Si₁₄N₅₀", "amorphous W₃₉Si₂₃N₃₈", "amorphous W₄N", "amorphous W₅₀Si₂₀N₃₀", "amorphous W₆₄B₂₀N₁₆", "amorphous ZrB₂", "amorphous Zr₄₁Si₁₁N₄₈"], "about": "Plane-wave PAW DFT, on paths that a learned potential proposed, in cells of 100 to 120 atoms that learned potentials quenched. The other methods are single points on them, and PBEsol's and RPBE's are scaled to their own volumes. This missed its check. It rests on three loose measurements of Cu's activation energy, with a mark of 25% on average. The last probably includes the energy of solution, and our mean top over the element is 58% under it. We found no value that we could use for amorphous Ta–N, Ta–Si–N, Ti–Si–N, W–N or a carbide. In 32 scored cases in metallic glasses the same barrier was on average 53% off, and too low in all. So these single hops' barriers and rates shouldn't be taken for those of long-range diffusion. No solution energy was checked. Sites differ, so in nitrides and carbides a case's mean solution energy has a standard error of about 0.24 eV (34% of its typical size), and its mean barrier one of 0.23 eV (18%). In other hosts those are 0.16 eV (26%) and 0.18 eV (16%)."}]}]}